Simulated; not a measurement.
{"formula": "Li8AmO6", "space_group": "R-3", "property": "band gap", "method": {"name": "HSE06, without phonons or spin–orbit coupling", "program": "our DFT code", "known_error": "We have no test on such magnets, and in our tests on four magnetic dioxides of actinides HSE06 missed the measured gap by 0.3 eV on average."}, "notes": ["The least direct gap is taken within one spin.", "With americium this gap may depend on the code: in our one test, of its diiodide, VASP's was 0.4 eV narrower than our DFT code's.", "HSE06's band edges were sought on its k-mesh, at points where the ground state's bands lie at or near their edges, and where its own levels pointed to a narrower gap. So a place that symmetry doesn't fix is usually taken from those bands, and is only rough.", "Spin–orbit coupling, which is left out, splits a partly filled f shell, and may change this gap markedly.", "Coordinates of k are in the reciprocal axes of the conventional cell.", "The remaining notes are on the crystal's structure and ground state.", "Nearly all the compounds of Am from which the hull is built are copies of like elements' compounds, so a missing competing phase is likelier than usual.", "A partly filled 5f shell has several states in r²SCAN, and a calculation can end in one that is up to 0.1 eV per atom above the lowest, with another gap and another ranking of the magnetic orders. In our tests against measurement, r²SCAN bound trivalent americium too weakly, by about 0.8 eV for each Am atom, and tetravalent by 0.4. So it can make americium divalent where it really isn't.", "r²SCAN puts the filled 5f levels of americium too high and the empty ones too low, so the real gap may be much wider than r²SCAN's, as it was by 1.5 to 2 eV in our tests of three dioxides.", "r²SCAN can choose the wrong magnetic order, or give one to a crystal that really has none."], "caution": "The crystal's structure or ground state is in some doubt; see the notes after the results.", "values": {"band_gap_eV": 2.59, "gap_type": "indirect", "valence_top_at": "Γ", "conduction_bottom_at": "zone-boundary point k = (0.5, 0, 0.5)", "least_direct_gap_eV": 2.71, "least_direct_gap_at": "near k = (0.3, −0.03, 0.08)", "band_gap_with_spin_orbit_eV": null}, "structure": {"cell": {"a": 5.529, "c": 16.209}, "sites": [["Li", "6c", 0, 0, 0.3584], ["Li", "18f", 0.0195, 0.3097, 0.2095], ["Am", "3a", 0, 0, 0], ["O", "18f", 0.0096, 0.3611, 0.7531]], "relaxed_in": "r²SCAN", "starting_structure": "a guess, made by putting other elements into another crystal's structure, with its cell estimated from like compounds, by learned potentials and a fit to DFT's volumes"}, "ground_state": {"method": "r²SCAN", "program": "our DFT code", "energy_above_hull_meV_per_atom": 10, "band_gap_eV": 0.86, "band_gap_with_spin_orbit_eV": 0.6, "magnetic_order": "ferromagnetic", "kind_of_order_is_decided_in_this_method": false}, "notes_on_the_results": {"notes": ["Both edges belong to the majority spin.", "HSE06 with spin–orbit coupling isn't set up here for magnets. The change that the coupling makes in r²SCAN would leave a gap of 2.32 eV, but what it does to this partly filled shell there needn't hold in HSE06.", "The remaining notes are on the crystal's structure and ground state.", "The ground state's moments on americium are the spins alone, without the orbital moments that spin–orbit coupling brings. The real moments on americium, and their order, may be quite different, or they may vanish.", "The magnetic order is undecided, since the lowest states are too close to rank with confidence.", "The gap depends on the order: in r²SCAN and on the same k-points, another state, with opposed spins and no net moment, has a gap that is 0.07 eV wider."]}, "run_times": {"this_property": ["Our DFT code, HSE06 single point with band energies, 2 runs (15 atoms, 4×4×4 k-mesh, bands at 1 k-point, spin-polarised): 39 to 41 s each on 16 vCPUs.", "Our DFT code, PBEsol+U single point, 2 runs (15 atoms, 25 k-points, spin-polarised): 6 to 8 s each on 4 vCPUs (Intel Xeon).", "Our DFT code, PBEsol+U search for the lowest filling of the orbitals (15 atoms, 25 k-points, spin-polarised, light settings): 1.8 min on 4 vCPUs (Intel Xeon).", "Together these used 29 vCPU-minutes."]}}